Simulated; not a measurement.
{"formula": "Sr2CuO2F", "space_group": "R-3m", "property": "refractive index and optical absorption", "method": {"name": "r²SCAN by independent particles, moved to HSE06's gap, without excitons, local fields, phonons or spin–orbit coupling", "program": "dft", "known_error": "In our tests on 54 crystals with direct gaps over 1.2 eV, it missed the refractive index measured below the gap by 3% on average, while Abbe numbers were about a quarter too high, and absorption near the edge was often only half the measured."}, "notes": ["The onsets share the error of HSE06's gap. In our tests on 80 compounds of Cu or Ag, HSE06 missed the measured gap by 0.35 eV on average, and was usually too narrow.", "The remaining notes are on the crystal's structure and ground state.", "r²SCAN binds monovalent Cu in oxides too weakly against divalent Cu and the metal, by about 0.1 eV for each Cu atom in our test against measurement. So it makes Cu₂O unstable against CuO and Cu, though the real one is stable.", "r²SCAN puts Cu's and Ag's filled d levels too high, so such a compound's gap is typically 0.8 to 1.5 eV too narrow, and can close."], "structure": {"cell": {"a": 3.944, "c": 24.417}, "sites": [["Sr", "6c", 0, 0, 0.2318], ["Cu", "3a", 0, 0, 0], ["O", "6c", 0, 0, 0.0736], ["F", "3b", 0, 0, 0.5]], "relaxed_in": "r²SCAN", "starting_structure": "a calculated one from the Open Quantum Materials Database"}, "values": {"refractive_index_at_long_wavelengths": 1.78, "electronic_permittivity": 3.15, "refractive_index_at_589_nm": 1.82, "refractive_index_at_589_nm_by_polarisation": {"across c": 1.85, "along c": 1.76}, "birefringence_at_long_wavelengths": 0.079, "birefringence_at_589_nm": 0.096, "abbe_number": 24, "onset_of_direct_absorption_at_1_per_μm_eV": 4.52, "onset_above_band_gap_eV": 0.69, "onset_of_direct_absorption_at_10_per_μm_eV": 4.65, "direct_absorption_at_589_nm_per_μm": 0, "efficiency_of_an_ideal_solar_cell_0.5_μm_thick_by_direct_absorption_percent": 0.0}, "ground_state": {"method": "r²SCAN", "program": "dft", "energy_above_hull_meV_per_atom": 92, "magnetic_order": "none"}, "notes_on_the_results": {"notes": ["Every transition is moved up by 1.53 eV, which makes the least direct gap 4.31 eV, as in HSE06. The band gap in HSE06 is 3.83 eV, and without phonons nothing is absorbed between the two.", "The transition across r²SCAN's least direct gap, at Γ, is forbidden or nearly so: its Kane energy 2|p|²/m is under 0.01 eV. The first transition at that point whose mean Kane energy is 1 eV or more lies 2.22 eV higher.", "Some polarisation reaches 1 per μm at 4.50 eV, and at 4.59 eV all of them do, a spread of 0.09 eV. By axis, it is first reached at 4.50 eV across c and 4.59 eV along c.", "Up to 11 eV, the mean ε₂, smoothed, has peaks of 5.0 at 5.2 eV, 2.9 at 7.6 eV and 2.7 at 9.7 eV."]}, "run_times": {"this_property": ["HSE06 single point with band energies (6 atoms, 100 k-points, bands at 4 k-points): 12 s on 16 vCPUs (AMD EPYC).", "r²SCAN single point with independent-particle optics, 2 runs (6 atoms, 196 k-points): 8 s (1 k-point for the optics, 22 empty bands) and 2.4 min (33 empty bands) on 4 vCPUs (AMD EPYC).", "Together these used 13 vCPU-minutes."]}}